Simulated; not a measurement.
{"formula": "SrMnSn", "space_group": "P4/nmm", "property": "Mössbauer parameters", "of": {"nucleus": "119Sn"}, "method": {"name": "r²SCAN", "program": "dft", "known_error": "In our tests its isomer shifts missed 27 measured ones by 0.12 mm/s on average, and its splittings were typically a quarter off, and too large for tin(II)."}, "notes": ["The parameters are for atoms at rest. Velocities are for the γ ray of 23.87 keV. The splitting has the sign of eQVzz, for the excited level's tabulated quadrupole moment Q of −132 mb (Stone, IAEA, INDC(NDS)-0833, 2021).", "The hyperfine field rests on the calculated magnetic order, leaves out its orbital and dipolar parts, and isn't given as a value. At Sb in Pd₂MnSb it was 15% too large (Phys. Rev. C 13, OSTI 7362589).", "The isomer shift is against CaSnO₃ or SnO₂, from the density at the nucleus by a straight line that is fitted to the measured shifts of 27 sites. How well it ranks similar crystals hasn't been tested.", "Spin–orbit coupling is left out, which can move the gradients at and beside Sn. In our tests it moved some heavy elements' by next to nothing, and Bi's in Bi₂Se₃ by over half.", "The gradients are those of the magnetic state, whose order, uneven filling of the orbitals or slight distortion can give a site a gradient or an asymmetry that the structure's symmetry forbids.", "The remaining notes are on the crystal's structure and ground state.", "The ground state's two gaps alone don't show whether spin–orbit coupling has inverted the bands.", "r²SCAN can choose the wrong magnetic order, or give one to a crystal that really has none."], "caution": "The crystal's structure or ground state is in some doubt; see the notes after the results.", "values": {"sites": {"Sn": {"isomer_shift_mm_per_s": 1.74, "quadrupole_splitting_mm_per_s": -0.25, "Vzz_1e21_V_per_m2": 3.01, "asymmetry": 0, "Vzz_axis": "along c", "contact_hyperfine_field_T": null}}}, "structure": {"origin_choice": 2, "cell": {"a": 4.675, "c": 7.704}, "sites": [["Sr", "2c", 0.25, 0.25, 0.3255], ["Mn", "2a", 0.75, 0.25, 0], ["Sn", "2c", 0.25, 0.25, 0.7891]], "relaxed_in": "r²SCAN", "starting_structure": "a measured one from the Crystallography Open Database"}, "ground_state": {"method": "r²SCAN", "program": "dft", "energy_above_hull_meV_per_atom": 0, "magnetic_order": "antiferromagnetic"}, "notes_on_the_results": {"notes": ["At Sn the calculation gives a contact hyperfine field of zero.", "By Löwdin's projections, Sn's valence shell holds 1.40 s and 3.65 p electrons, of which the p orbital along the axis of Vzz holds 1.22 electrons, and the two across it 1.21 each on average. These counts move charge from anions to cations, so they compare only between sites with like neighbours, and to about 0.03 electron. In our tests an imbalance of under 0.2 electron followed the gradient poorly. In a few test crystals an s electron was worth about +3.6 mm/s of shift, and a p electron −0.4.", "The remaining notes are on the crystal's structure and ground state.", "Calculated moments can open a gap as narrow as this crystal's in one that is really a metal, as r²SCAN's do in TaSe₂, though a real gap may also be wider."]}, "run_times": {"this_property": ["r²SCAN single point with electric field gradients (12 atoms, 128 k-points, spin-polarised): 23 s on 4 vCPUs (AMD EPYC).", "r²SCAN single point (12 atoms, 128 k-points, spin-polarised): 29 s on 4 vCPUs (AMD EPYC).", "Together these used 3.5 vCPU-minutes."]}}